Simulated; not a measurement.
{"formula": "CuNb2O6", "space_group": "P-1", "property": "band gap", "method": {"name": "HSE06, without phonons or spin–orbit coupling", "program": "dft", "known_error": "In our tests on nine magnetic oxides of copper, HSE06's gap was always wider than the measured one, by 1.4 eV on average."}, "notes": ["Whether the gap is direct is judged in the zone of the magnetic cell, which is twice as large as the crystal's primitive cell and folds its bands.", "Excitations within a partly filled d shell can absorb light far below this gap.", "The remaining notes are on the crystal's structure and ground state.", "r²SCAN can choose the wrong magnetic order, or give one to a crystal that really has none."], "caution": "The crystal's structure or ground state is in some doubt; see the notes after the results.", "values": {"band_gap_eV": 3.77, "gap_type": "indirect", "least_direct_gap_eV": 3.97, "sizes_of_the_largest_moments_within_atomic_spheres_μB": {"Cu": 0.76}}, "measured": ["Measured on CuNb2O6 (phase not stated): band gap 1.9 eV (powder, p-type, solution combustion synthesis, calcined at 600 C).", "Measured on CuNb2O6 (phase not stated): band gap 1.9 eV."], "structure": {"cell": {"a": 3.849, "b": 5.148, "c": 6.534, "alpha": 66.04, "beta": 85.95, "gamma": 71.2}, "sites": [["Cu", "1a", 0, 0, 0], ["Nb", "2i", 0.1712, 0.636, 0.6416], ["O", "2i", 0.0152, 0.9746, 0.7085], ["O", "2i", 0.2442, 0.3052, 0.8974], ["O", "2i", 0.3134, 0.3937, 0.4263]], "relaxed_in": "r²SCAN", "starting_structure": "a calculated one from the Open Quantum Materials Database"}, "ground_state": {"method": "r²SCAN", "program": "dft", "energy_above_hull_meV_per_atom": 31, "band_gap_eV": 1.56, "magnetic_order": "antiferromagnetic"}, "notes_on_the_results": {"notes": ["The remaining notes are on the crystal's structure and ground state.", "Another structure of this formula, a measured one (COD 1006090) in space group P2_1/c, lies 29 meV per atom below the crystal.", "A non-collinear magnetic order, of which none was calculated, is likely to be lower."]}, "run_times": {"this_property": ["HSE06 single point with band energies (18 atoms, 40 k-points, bands at 6 k-points, spin-polarised): 43 s on 16 vCPUs (AMD EPYC)."]}}